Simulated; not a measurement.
{"formula": "NbSe2", "space_group": "R3m", "property": "phonon spectrum", "method": {"name": "harmonic phonons by finite displacements in r²SCAN+rVV10", "program": "The DFT code for the forces and phonopy 4.13 for the interpolation, with our own scripts for the force constants and sums", "known_error": "In our tests on crystals that r²SCAN makes magnetic metals, the highest optical frequency at Γ, without any longitudinal shift, was typically 4% from the measured one and at worst 19% (12 crystals), but it gave a stable ferromagnet (hcp Co) a large imaginary mode in two programs."}, "notes": ["The force constants are from frozen waves at 4 distinct wavevectors, on a superlattice that is at least 6 Å across. The softest waves were calculated again with more k-points.", "The electrons are smeared by 0.15 eV, which weakens any anomaly that comes from the Fermi surface.", "The sums over the modes are given whether or not the crystal survives to each temperature, and leave out anharmonicity, thermal expansion, the electrons' part and the spins' part.", "The k-points can move a metal's low modes far: in our tests a denser mesh raised one by half in one metal, and made a large imaginary one real in another.", "The spectrum is that of this magnetic state, and weak moments that the real metal lacks could hide an instability.", "An instability that the Fermi surface causes between the calculated wavevectors could be missed, as could a weak one to a uniform strain.", "The Debye temperature is that of a Debye spectrum with the same mean frequency, and can lie far from the usual one, which rests on the sound waves.", "The dispersion's lines are in the reciprocal axes of the conventional cell, and run from Γ up to the wave that doubles the primitive cell. A point with * is interpolated, which is least sure for the lowest branches, and can make a real mode imaginary. On a superlattice under 10 Å across, a low mode with * can be off by half or more, as one was in our test of HfVGe.", "Wavevectors q are in the reciprocal axes of the conventional cell.", "The remaining notes are on the crystal's structure and ground state.", "r²SCAN+rVV10 can give a metal moments that are too large, or that the real one lacks, and can choose the wrong order."], "caution": "Some of these results are doubtful; see the notes after them.", "structure": {"cell": {"a": 3.473, "c": 19.378}, "sites": [["Nb", "3a", 0, 0, 0], ["Se", "3a", 0, 0, 0.2474], ["Se", "3a", 0, 0, 0.4196]], "relaxed_in": "r²SCAN+rVV10", "starting_structure": "a measured one from the Crystallography Open Database"}, "values": {"has_imaginary_modes": false, "highest_frequency_cm-1": 301, "optical_frequencies_at_gamma_cm-1": [133, 133, 231, 235, 235, 295], "frequencies_at_zone_boundary_cm-1": {"q = (0, 0, 3/2)": [23, 23, 45, 130, 130, 224, 235, 235, 301], "q = (1/2, 0, 1/2)": [101, 106, 158, 160, 181, 196, 232, 235, 279], "q = (0, 1/2, 1)": [105, 110, 156, 158, 184, 196, 232, 236, 277]}, "dispersion_cm-1": {"(ζ, 0, 0)": {"ζ = 0": [0, 0, 0, 133, 133, 231, 235, 235, 295], "ζ = 3/8*": [94, 94, 154, 155, 176, 193, 232, 245, 275], "ζ = 3/4*": [66, 72, 119, 145, 163, 201, 233, 263, 271], "ζ = 9/8*": [44, 45, 67, 135, 142, 213, 234, 248, 292], "ζ = 3/2": [105, 110, 156, 158, 184, 196, 232, 236, 277]}, "(ζ, ζ, 0)": {"ζ = 0": [0, 0, 0, 133, 133, 231, 235, 235, 295], "ζ = 1/6*": [73, 89, 128, 152, 165, 196, 236, 260, 268], "ζ = 1/4*": [103, 128, 147, 167, 175, 186, 235, 241, 274], "ζ = 1/3*": [113, 145, 152, 173, 177, 179, 225, 246, 273], "ζ = 1/2": [105, 110, 156, 158, 184, 196, 232, 236, 277]}, "(0, 0, ζ)": {"ζ = 0": [0, 0, 0, 133, 133, 231, 235, 235, 295], "ζ = 3/8*": [9, 9, 17, 133, 133, 230, 235, 235, 296], "ζ = 3/4*": [16, 16, 32, 132, 132, 227, 235, 235, 298], "ζ = 9/8*": [21, 21, 42, 130, 130, 225, 235, 235, 300], "ζ = 3/2": [23, 23, 45, 130, 130, 224, 235, 235, 301]}}, "density_of_states": {"bin_width_cm-1": 20, "percent_of_modes": [0, 1, 3, 4, 6, 9, 6, 15, 10, 11, 2, 14, 7, 11, 2, 0]}, "mean_frequency_cm-1": 177, "mean_frequency_by_element_cm-1": {"Nb": 197, "Se": 167}, "debye_temperature_of_the_mean_frequency_K": 339, "widest_gap_cm-1": 0, "zero_point_energy_meV_per_atom": 32.9, "vibrational_free_energy_meV_per_atom": {"50 K": 32, "100 K": 29, "200 K": 12, "298 K": -17, "600 K": -146, "1000 K": -376}, "vibrational_entropy_J_per_K_mol_atoms": {"50 K": 2.8, "100 K": 10.0, "200 K": 23.0, "298 K": 32.0, "600 K": 48.8, "1000 K": 61.4}, "isochoric_heat_capacity_J_per_K_mol_atoms": {"50 K": 6.1, "100 K": 15.0, "200 K": 21.6, "298 K": 23.3, "600 K": 24.5, "1000 K": 24.8}, "isochoric_specific_heat_at_298_K_J_per_g_K": 0.279, "mean_on_site_force_constant_N_per_m": {"Nb": 243, "Se": 144}, "rms_displacement_along_one_axis_at_298_K_Å": {"Nb": 0.077, "Se": 0.084}, "rms_displacement_along_one_axis_at_0_K_Å": {"Nb": 0.035, "Se": 0.039}, "rms_displacement_by_axis_at_298_K_Å": {"Nb": {"c": 0.088, "perpendicular to c": 0.071}, "Se": {"c": 0.083, "perpendicular to c": 0.084}}}, "measured": ["Measured on NbSe2 (layered hexagonal, P63/mmc): Debye temperature 224 K (single crystal, calorimetric, specific heat).", "Measured on NbSe2 (P63/mmc): Debye temperature 210 K.", "Measured on NbSe2 (P63/mmc): heat capacity 73.52 J/(mol K) (298.15 K).", "Measured on NbSe2 (P63/mmc): heat capacity 73.52 J/(mol K), or 24.507 J/(K·mol of atoms) (298.15 K).", "Measured on NbSe2 (P63/mmc): standard entropy 103.5 J/(mol K), or 34.5 J/(K·mol of atoms) (298.15 K).", "Measured on NbSe2 (P63/mmc): standard entropy 103.5 J/(mol K) (298.15 K)."], "ground_state": {"method": "r²SCAN+rVV10", "program": "dft", "energy_above_hull_meV_per_atom": 0, "magnetic_order": "ferromagnetic", "kind_of_order_is_decided_in_this_method": false}, "notes_on_the_results": {"notes": ["The zone's boundary is listed only where a wave doubles the cell. The softest mode there has 63% of its kinetic energy on Se and 37% on Nb, and moves the atoms mostly perpendicular to c.", "The spectrum has no gap wider than 6 cm⁻¹.", "The displacements are rough, since they rest on long waves that slide layers, chains or molecules past one another.", "The forces are those of its calculated ferromagnetic order at 0 K.", "The remaining notes are on the crystal's structure and ground state.", "The magnetic order is undecided, since the lowest states are too close to rank with confidence.", "The gap depends on the order: in r²SCAN+rVV10 and on the same k-points, another state, with opposed spins and no net moment, has a gap of 0.26 eV."]}, "run_times": {"this_property": ["r²SCAN+rVV10 single point (3 atoms, 2,704 k-points, spin-polarised): 2.6 min on 4 vCPUs (AMD EPYC).", "r²SCAN+rVV10 single point, 25 runs (spin-polarised): from 55 s (3 atoms, 4,624 k-points) to 7.8 min (6 atoms, 2,312 k-points) on 16 vCPUs, summing to 95 min.", "phonopy, phonon spectrum and thermal properties from given force constants (3 atoms): 1 s on 4 vCPUs (Intel Xeon).", "phonopy, phonon density of states from given force constants (3 atoms): 1 s on 4 vCPUs (Intel Xeon).", "phonopy, phonon dispersion from given force constants (3 atoms): 1 s on 4 vCPUs (Intel Xeon).", "Together these used 25 vCPU-hours."]}}